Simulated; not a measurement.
{"formula": "HfCrSi", "space_group": "P4/nmm", "property": "plasma frequency and Fermi velocity", "method": {"name": "r²SCAN", "program": "The DFT code and BoltzTraP2 26.3.1", "known_error": "In our tests on 28 metals, its plasma frequencies missed the measured ones by 13% in the median and were mostly too high, most of all in the magnets Fe and FeSn, at 1.7 and 2.6 times the measured."}, "notes": ["BoltzTraP2 interpolated the bands from 300 irreducible k-points. The sums over the Fermi surface are at 300 K, without spin–orbit coupling. The plasma frequency is Drude's, unscreened. All electrons are taken to have one mean free path λ, which isn't calculated. Correlations that make electrons heavier are left out.", "These are the figures of the magnetic order that is given, and can change much with that order.", "The remaining notes are on the crystal's structure and ground state.", "r²SCAN can give a metal moments that are too large, or that the real one lacks, and can choose the wrong order.", "r²SCAN's large moments on Cr made several metals' volumes over 5% too large in our tests."], "structure": {"origin_choice": 2, "cell": {"a": 3.709, "c": 6.989}, "sites": [["Hf", "2c", 0.25, 0.25, 0.3559], ["Cr", "2a", 0.75, 0.25, 0], ["Si", "2c", 0.25, 0.25, 0.7499]], "relaxed_in": "r²SCAN", "starting_structure": "a calculated one from the Alexandria database"}, "values": {"plasma_frequency_eV": 3.4, "rms_fermi_velocity_1e5_m_per_s": 4.29, "resistivity_times_mean_free_path_1e-16_ohm_m2": 19.1, "lowest_plasma_frequency_eV": 1.99, "highest_plasma_frequency_eV": 3.92, "resistivity_times_mean_free_path_along_best_axis_1e-16_ohm_m2": 14.5, "resistivity_times_mean_free_path_along_worst_axis_1e-16_ohm_m2": 52.0}, "ground_state": {"method": "r²SCAN", "program": "dft", "energy_above_hull_meV_per_atom": 0, "magnetic_order": "antiferromagnetic"}, "notes_on_the_results": {"notes": ["The plasma frequency is 3.92 eV in the ab plane and 1.99 along c, with a root mean square of 3.40. On their own k-mesh, these sums have 0.39 states per eV and atom at the Fermi level.", "The resistivity times λ is 14.5 × 10⁻¹⁶ Ω m² in the ab plane and 52.0 along c, with a harmonic mean of 19.1.", "The remaining notes are on the crystal's structure and ground state.", "The crystal's relaxation began in space group Pmmn with 6 atoms in the primitive cell, and ended within 0.03 Å of the higher symmetry of space group P4/nmm."]}, "run_times": {"this_property": ["r²SCAN single point with band energies, 5 runs (12 atoms, 484 k-points, spin-polarised): from 34 s (bands at 56 k-points) to 62 s (bands at 320 k-points) on 16 vCPUs (Intel Xeon), summing to 4.0 min.", "BoltzTraP2, band interpolation and Boltzmann transport, 3 runs (12 atoms, 18 bands): from 3 s (56 irreducible k-points) to 6 s (300 irreducible k-points) on 4 vCPUs (AMD EPYC), summing to 13 s.", "Together these used 65 vCPU-minutes."]}}